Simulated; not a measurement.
{"formula": "HfRh7As2", "space_group": "I4/mmm", "property": "Bader charges", "method": {"name": "r²SCAN, with Bader's analysis of the density", "program": "our DFT code", "known_error": "In our tests on over 100 crystals, our DFT code's and VASP's mean charges of an element differed by 0.01 e in the median, and by about 0.3 e at most, in perchlorates, where our DFT code's match a calculation with all the electrons."}, "notes": ["Sites are numbered by element in the order of the structure's list, and are given only where an element's atoms differ by 0.05 e or more.", "A Bader charge is not an oxidation state: in a salt it's usually smaller, and in an alloy it also counts how the atoms share the space.", "Our own script averages the atoms' charges, and gives any maximum of the density on a bond between two like atoms of a non-metal or metalloid to those atoms.", "Electrons between the atoms, as in an electride, count as an atom's unless the density has a maximum there.", "The values leave out spin–orbit coupling."], "values": {"mean_charges_e": {"Hf": 1.83, "Rh": -0.31, "As": 0.17}, "charges_of_unlike_sites_e": {"Rh1": -0.52, "Rh2": -0.09, "Rh3": -0.37}, "mean_basin_volumes_Å3": {"Hf": 11.8, "Rh": 16.4, "As": 13.2}}, "structure": {"cell": {"a": 3.981, "c": 19.267}, "sites": [["Hf", "2a", 0, 0, 0], ["Rh", "2b", 0, 0, 0.5], ["Rh", "4d", 0, 0.5, 0.25], ["Rh", "8g", 0, 0.5, 0.1005], ["As", "4e", 0, 0, 0.3248]], "relaxed_in": "r²SCAN", "starting_structure": "a calculated one from the Alexandria database"}, "ground_state": {"method": "r²SCAN", "program": "our DFT code", "energy_above_hull_meV_per_atom": 15, "magnetic_order": "none"}, "run_times": {"this_property": ["Our DFT code, r²SCAN single point with Bader charges (10 atoms, 675 k-points): 30 s on 4 vCPUs (AMD EPYC)."]}}